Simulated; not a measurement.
{"formula": "MgNbF6", "space_group": "C2/m", "property": "band gap", "method": {"name": "HSE06, without phonons or spin–orbit coupling", "program": "dft", "known_error": "In our one test on a magnet of a 4d or 5d metal HSE06's gap was about 2 eV wider than the measured one, and in 44 magnetic insulators of 3d metals it missed by 0.7 eV on average."}, "notes": ["The least direct gap is taken within one spin.", "An atomic sphere holds only a third to three quarters of a 4d or 5d ion's spin.", "Coordinates of k are in the reciprocal axes of the conventional cell.", "The remaining notes are on the crystal's structure and ground state.", "r²SCAN can choose the wrong magnetic order, or give one to a crystal that really has none."], "caution": "The crystal's structure or ground state is in some doubt; see the notes after the results.", "structure": {"cell": {"a": 9.07, "b": 5.698, "c": 5.331, "beta": 122.88}, "sites": [["Mg", "2a", 0, 0, 0], ["Nb", "2d", 0, 0.5, 0.5], ["F", "4i", 0.252, 0, 0.1492], ["F", "8j", 0.0427, 0.2465, 0.2945]], "relaxed_in": "r²SCAN", "starting_structure": "a calculated one, made by putting other elements into a structure from the Materials Project or the Crystallography Open Database and relaxing it with the learned potential PET-OMat"}, "values": {"band_gap_eV": 2.34, "gap_type": "indirect", "valence_top_at": "zone-boundary point k = (0.5, 0.5, 0)", "conduction_bottom_at": "Γ", "least_direct_gap_eV": 2.37, "least_direct_gap_at": "zone-boundary point k = (1, 0, 0)", "sizes_of_the_largest_moments_within_atomic_spheres_μB": {"Nb": 0.5}}, "ground_state": {"method": "r²SCAN", "program": "dft", "energy_above_hull_meV_per_atom": 11, "band_gap_eV": 0.77, "magnetic_order": "ferromagnetic", "kind_of_order_is_decided_in_this_method": false}, "notes_on_the_results": {"notes": ["Both edges belong to the majority spin.", "The remaining notes are on the crystal's structure and ground state.", "The crystal's relaxation began in space group Fm-3m with 8 atoms in the primitive cell, and didn't keep that symmetry.", "The magnetic order is undecided, since the lowest states are too close to rank with confidence."]}, "run_times": {"this_property": ["HSE06 single point with band energies (8 atoms, 60 k-points, bands at 4 k-points, spin-polarised): 24 s on 16 vCPUs (Intel Xeon)."]}}